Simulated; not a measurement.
{"formula": "La2RuInC", "space_group": "P4/mmm", "property": "electric field gradients and quadrupole couplings", "method": {"name": "r²SCAN", "program": "dft", "known_error": "In our tests on 74 crystals, 83 quadrupole couplings of various elements lay typically 10% from the measured ones, and within 25% four times in five, though small ones can be far off."}, "notes": ["The gradients are for atoms at rest. Vzz is the tensor's principal value of largest size. A coupling is the size of eQVzz/h, for the isotope's tabulated quadrupole moment Q (Stone, IAEA, INDC(NDS)-0833, 2021).", "Spin–orbit coupling is left out, which can move the gradients at and beside In. In our tests it moved some heavy elements' by next to nothing, and Bi's in Bi₂Se₃ by over half."], "caution": "Some of these results are doubtful; see the notes after them.", "values": {"sites": {"La": {"Vzz_1e21_V_per_m2": -23.2, "asymmetry": 0.46, "isotope": "139La", "quadrupole_coupling_size_MHz": 115, "highest_NQR_line_MHz": 24.2}, "Ru": {"Vzz_1e21_V_per_m2": -25.3, "asymmetry": 0.0, "isotope": "101Ru", "quadrupole_coupling_size_MHz": 282, "highest_NQR_line_MHz": 84.5}, "In": {"Vzz_1e21_V_per_m2": -3.6, "asymmetry": 0.0, "Vzz_axis": "along c", "isotope": "115In", "quadrupole_coupling_size_MHz": 67.3, "highest_NQR_line_MHz": 11.2}, "C": {"Vzz_1e21_V_per_m2": -3.82, "asymmetry": 0.0}}}, "structure": {"cell": {"a": 5.435, "c": 3.933}, "sites": [["La", "2e", 0, 0.5, 0.5], ["Ru", "1a", 0, 0, 0], ["In", "1c", 0.5, 0.5, 0], ["C", "1b", 0, 0, 0.5]], "relaxed_in": "r²SCAN", "starting_structure": "a calculated one from the Alexandria database"}, "ground_state": {"method": "r²SCAN", "program": "dft", "energy_above_hull_meV_per_atom": 83, "magnetic_order": "none"}, "notes_on_the_results": {"notes": ["By Löwdin's projections, In's p orbital along the axis of Vzz holds 0.73 electrons, and the two across it 0.72 each on average. These counts move charge from anions to cations, so they compare only between sites with like neighbours, and to about 0.03 electron. In our tests an imbalance of under 0.2 electron followed the gradient poorly.", "At La, Ru and C, a coarser mesh of k-points may change the gradient by up to a quarter, or by 0.04 × 10²¹ V/m² where it is small."]}, "run_times": {"this_property": ["r²SCAN single point with electric field gradients, 2 runs (5 atoms): 24 s (1,568 k-points) and 39 s (3,388 k-points) on 4 vCPUs (Intel Xeon).", "r²SCAN single point (5 atoms, 784 k-points): 18 s on 4 vCPUs (Intel Xeon).", "Together these used 5.4 vCPU-minutes."]}}